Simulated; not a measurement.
{"formula": "C4H12O14P2Zn", "space_group": "P-1", "property": "effective masses", "method": {"name": "r²SCAN+rVV10 without spin–orbit coupling or phonons, as the bare bands' conductivity masses, averaged over each edge's carriers at 300 K", "program": "The DFT code and BoltzTraP2 26.3.1"}, "notes": ["A carrier's mass is the harmonic mean over directions.", "The distance to the next band is the least at one k-point, among the states within 0.1 eV of the edge.", "Values are capped at 50 mₑ. A heavier mass is only rough, and the interpolation's noise can make it far too light.", "Coordinates of k are in the reciprocal axes of the conventional cell.", "The remaining notes are on the crystal's structure and ground state.", "The gap in r²SCAN+rVV10 is typically 20 to 30% too narrow, by our tests."], "caution": "Some of these results are doubtful; see the notes after them.", "structure": {"cell": {"a": 5.085, "b": 5.202, "c": 11.654, "alpha": 79.33, "beta": 88.55, "gamma": 84.78}, "sites": [["Zn", "1a", 0, 0, 0], ["H", "2i", 0.0227, 0.8682, 0.6904], ["H", "2i", 0.19, 0.2389, 0.4049], ["H", "2i", 0.2052, 0.2365, 0.8012], ["H", "2i", 0.3867, 0.8324, 0.8232], ["H", "2i", 0.4394, 0.1736, 0.8915], ["H", "2i", 0.4493, 0.7228, 0.4641], ["C", "2i", 0.0254, 0.3028, 0.3447], ["C", "2i", 0.2081, 0.6042, 0.5879], ["P", "2i", 0.2645, 0.4423, 0.1459], ["O", "2i", 0.0898, 0.5124, 0.2555], ["O", "2i", 0.1432, 0.2382, 0.0963], ["O", "2i", 0.2924, 0.7077, 0.0709], ["O", "2i", 0.2813, 0.1021, 0.8641], ["O", "2i", 0.2938, 0.792, 0.5092], ["O", "2i", 0.3008, 0.3741, 0.6044], ["O", "2i", 0.4625, 0.669, 0.7959]], "relaxed_in": "r²SCAN+rVV10", "starting_structure": "a measured one from the Crystallography Open Database"}, "values": {"electron_mass_mₑ": 3.1, "electron_masses_by_direction_mₑ": {"at 7° from a": 1.6, "at 13° from b": 2.9, "normal to the ab plane": "over 50"}, "electron_density_of_states_mass_mₑ": 3.8, "effective_density_of_conduction_states_at_300_K_per_cm3": 1.9e+20, "conduction_bottom_at": "zone-boundary point k = (0.5, 0.5, 0)", "distance_to_the_next_conduction_band_eV": 0.75, "hole_mass_mₑ": 4.8, "hole_masses_by_direction_mₑ": {"at 3° from [110]": 2.5, "at 2° from [1−10]": 4.5, "normal to the ab plane": "over 50"}, "hole_density_of_states_mass_mₑ": 5.0, "effective_density_of_valence_states_at_300_K_per_cm3": 2.8e+20, "valence_top_at": "Γ", "distance_to_the_next_valence_band_eV": 0.19}, "ground_state": {"method": "r²SCAN+rVV10", "program": "dft", "energy_above_hull_meV_per_atom": 83, "magnetic_order": "none"}, "notes_on_the_results": {"notes": ["Electrons, whose edge lies at the zone-boundary point k = (0.5, 0.5, 0): 1.60 mₑ at 7° from a, 2.85 at 13° from b and 1600 normal to the ab plane, with a harmonic mean of 3.08. Their density-of-states mass, with all bands and valleys, is 3.80 mₑ. At the edge's own wavevector, the next band lies 0.88 eV higher. Among the states within 0.1 eV of the edge, that vertical distance falls to about 0.75 eV.", "Holes, whose edge lies at Γ: 2.45 mₑ at 3° from [110], 4.55 at 2° from [1−10] and 670 normal to the ab plane, with a harmonic mean of 4.77. Their density-of-states mass, with all bands and valleys, is 5.03 mₑ. At the edge's own wavevector, the next band lies 0.33 eV lower. Among the states within 0.1 eV of the edge, that vertical distance falls to about 0.19 eV.", "HSE06 puts the valence top at zone-boundary point k = (0, 0, 0.5), so the holes' masses may differ from these.", "The remaining notes are on the crystal's structure and ground state.", "Its volume ends 5% smaller than in the measured structure from which it began. The calculation leaves out thermal and zero-point expansion."], "on_the_method": {"known_error": "We have no test on bands as narrow as its electrons' and holes', whose masses depend strongly on the functional, and whose real carriers often hop as small polarons."}}, "run_times": {"this_property": ["r²SCAN+rVV10 single point with band energies, 4 runs (33 atoms, 36 k-points): from 11 s (bands at 85 k-points) to 33 s (bands at 320 k-points) on 16 vCPUs (AMD EPYC), summing to 97 s.", "BoltzTraP2, band interpolation and Boltzmann transport (33 atoms, 5 bands, 345 irreducible k-points): 3 s on 4 vCPUs (Intel Xeon).", "Together these used 26 vCPU-minutes."]}}